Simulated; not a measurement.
{"series": "Binding of SO₄²⁻, to give Hg(II) with n × sulfate, at a net charge of +2 − 2n", "what_changes": "the number of ligands, n", "about": "These values are gathered from the members' own records, and the series may have further members that aren't given here. A pair of members is compared in the methods that have both. The methods disagree on it if two put it in opposite orders, each by more than any stated margin, and it's otherwise too close to tell if one is within that margin. Signs are counted likewise. A percentage is null where the mean size is within the margin. Agreement between methods doesn't show that they're right.", "quantities": [{"quantity": "log₁₀ K of binding, with 12 outer waters", "methods_and_checks": ["Single points in def2-TZVPD and SMD water, with any CCSD(T) in a local approximation (DLPNO) and near its basis limit, on B3LYP-D4's structures and vibrations of the lowest forms that a learned potential proposed, at 25 °C. Any CCSD(T) has ωB97M-V's outer waters. All methods share their arrangements, which scatter by about 6 kJ/mol a solute, so small differences between members may be chance. Against 553 binding constants that were measured, or follow from measured constants, ωB97M-V's values with 12 outer waters were 2.5 powers of ten off on average (50% of their mean size), with a mean error of +1.8. The other methods' average misses were: PBE0-D3(BJ) 3.3, r²SCAN-D4 2.9, CCSD(T) 2.5 (on 131). Between like-charged cases that differ only in the ion or the ligand, the 2741 changes were off by 67% of their measured mean size, and 92% of the 1754 of a power of ten or more had the right sign. Within one oxidation state, the 2708 changes were off by 67% of their measured mean size, and 92% of the 1736 of a power of ten or more had the right sign. The check of ωB97M-V, whose marks were 2 powers of ten, 50% and 85%, was missed."], "members": [{"member": "n = 1", "note": "[Hg(H₂O)₆]²⁺ + SO₄²⁻ ⇌ [Hg(SO₄)(H₂O)₅] + H₂O.", "ωB97M-V": 2.3, "PBE0-D3(BJ)": 2.2, "r²SCAN-D4": 2.3, "CCSD(T)": 4.2}, {"member": "n = 2", "note": "[Hg(SO₄)(H₂O)₅] + SO₄²⁻ ⇌ [Hg(SO₄)₂(H₂O)₄]²⁻ + H₂O.", "ωB97M-V": -0.5, "PBE0-D3(BJ)": 1.6, "r²SCAN-D4": -0.3}], "agreement": {"margin": 0.5, "all methods": {"on_each_member's_sign": {"agree": 1, "disagree": 0, "too_close_to_tell": 1}, "on_each_pair's_order": {"agree": 1, "disagree": 0}}, "PBE0-D3(BJ) against ωB97M-V": {"on_each_member's_sign": {"agree": 1, "disagree": 0, "too_close_to_tell": 1}, "on_each_pair's_order": {"agree": 1, "disagree": 0}, "mean_difference": 1.0, "mean_absolute_difference_as_percent_of_the_mean_size": 78.6, "mean_absolute_difference_in_changes_between_members_as_percent_of_their_mean_size": 78.6}, "r²SCAN-D4 against ωB97M-V": {"on_each_member's_sign": {"agree": 1, "disagree": 0, "too_close_to_tell": 1}, "on_each_pair's_order": {"agree": 1, "disagree": 0}, "mean_difference": 0.1, "mean_absolute_difference_as_percent_of_the_mean_size": 7.1, "mean_absolute_difference_in_changes_between_members_as_percent_of_their_mean_size": 7.1}}}, {"quantity": "log₁₀ K of binding, with no outer waters", "methods_and_checks": ["Single points in def2-TZVPD and SMD water, with any CCSD(T) in a local approximation (DLPNO) and near its basis limit, on B3LYP-D4's structures and vibrations of the lowest forms that a learned potential proposed, at 25 °C. Each species' form was chosen by ωB97M-V, allowing for outer waters, and so needn't be its lowest without them, or in another method. Against 553 binding constants that were measured, or follow from measured constants, ωB97M-V's values with no outer waters were 9.3 powers of ten off on average (185% of their mean size), with a mean error of +9.3. The other methods' average misses were: PBE0-D3(BJ) 10.0, r²SCAN-D4 10.1, LC-ωPBE-D3(BJ) 10.4, CCSD(T) 9.1 (on 188). Between like-charged cases that differ only in the ion or the ligand, the 2741 changes were off by 121% of their measured mean size, and 93% of the 1754 of a power of ten or more had the right sign. Within one oxidation state, the 2708 changes were off by 120% of their measured mean size, and 93% of the 1736 of a power of ten or more had the right sign. The check of ωB97M-V, whose marks were 2 powers of ten, 50% and 85%, was missed."], "members": [{"member": "n = 1", "note": "[Hg(H₂O)₆]²⁺ + SO₄²⁻ ⇌ [Hg(SO₄)(H₂O)₅] + H₂O.", "ωB97M-V": 10.3, "PBE0-D3(BJ)": 11.4, "r²SCAN-D4": 12.2, "LC-ωPBE-D3(BJ)": 10.2, "CCSD(T)": 12.2}, {"member": "n = 2", "note": "[Hg(SO₄)(H₂O)₅] + SO₄²⁻ ⇌ [Hg(SO₄)₂(H₂O)₄]²⁻ + H₂O.", "ωB97M-V": 7.3, "PBE0-D3(BJ)": 8.2, "r²SCAN-D4": 8.9, "LC-ωPBE-D3(BJ)": 7.2}], "agreement": {"margin": 0.5, "all methods": {"on_each_member's_sign": {"agree": 2, "disagree": 0}, "on_each_pair's_order": {"agree": 1, "disagree": 0}}, "PBE0-D3(BJ) against ωB97M-V": {"on_each_member's_sign": {"agree": 2, "disagree": 0}, "on_each_pair's_order": {"agree": 1, "disagree": 0}, "mean_difference": 1.0, "mean_absolute_difference_as_percent_of_the_mean_size": 11.4, "mean_absolute_difference_in_changes_between_members_as_percent_of_their_mean_size": 6.7}, "r²SCAN-D4 against ωB97M-V": {"on_each_member's_sign": {"agree": 2, "disagree": 0}, "on_each_pair's_order": {"agree": 1, "disagree": 0}, "mean_difference": 1.75, "mean_absolute_difference_as_percent_of_the_mean_size": 19.9, "mean_absolute_difference_in_changes_between_members_as_percent_of_their_mean_size": 10.0}, "LC-ωPBE-D3(BJ) against ωB97M-V": {"on_each_member's_sign": {"agree": 2, "disagree": 0}, "on_each_pair's_order": {"agree": 1, "disagree": 0}, "mean_difference": -0.1, "mean_absolute_difference_as_percent_of_the_mean_size": 1.1, "mean_absolute_difference_in_changes_between_members_as_percent_of_their_mean_size": 0.0}}}, {"quantity": "the product's shortest bond from the centre to that ligand, in Å", "methods_and_checks": ["B3LYP-D4 in C-PCM water, with no outer waters. Each species' form was chosen by ωB97M-V, allowing for outer waters, and so needn't be its lowest without them, or in another method."], "members": [{"member": "n = 1", "note": "In [Hg(SO₄)(H₂O)₅].", "B3LYP-D4": 2.295}, {"member": "n = 2", "note": "In [Hg(SO₄)₂(H₂O)₄]²⁻.", "B3LYP-D4": 2.323}]}]}